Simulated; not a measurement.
{"kind": "the pinning of a ferroelectric domain wall by a point defect", "material": "ZrO₂", "phase": "the polar orthorhombic phase (Pca2₁), with its long axis a, its polar and spacer layers of oxygen stacked along b, and its polar axis c. Its non-polar parent is taken as the cubic fluorite", "condition": "on its own relaxed lattice", "wall": "180° wall on (010), with the tetragonal pattern reversed and the polar layers in register, which is locally Pbca", "domains": "B is A under the operation (a,b,−c) about a cation's site of the cubic fluorite. The tetragonal pattern is the oxygen columns' alternating shift along a.", "route": "As the wall moves, the threefold oxygens pass through the cations' plane, into the next tetrahedron along c. A layer that is half switched shears towards the monoclinic phase, and isn't counted as a form of this wall.", "defect": "La in place of Zr paired with a vacancy of O, with a charge of +1", "site": "at (0, 0, 0) and (−0.25, −0.25, 0.25) of the non-polar parent's cell. The oxygen's site has 3 cation neighbours in A and 3 in B", "method": "Plane-wave PAW DFT at 0 K, with no applied field and no zero-point energy, in our DFT code, whose builds are named with the runs below. The main method is r²SCAN+rVV10, on whose forces the structures were relaxed. The periodic cell has 168 sites and two walls, and is 35 Å long. Its vectors are held at the clean cell's, midway through a step. The defect repeats every 7.3 Å along the wall, one to 54 Å², and every energy is for that area. A uniform background balances its charge, with no correction. Its images make a charged sheet, whose field can attract a wall that is more polarisable than a domain. One wall was put at 4 places, 5.1 Å apart. At each, the defect began on its own site, wherever the switching had carried that, and its diffusion wasn't searched. Deep in a domain the defect lies 12.0 Å or more from either wall. Each time DFT relaxed it, the learned potential PET-MAD then relaxed 11 shaken copies, and DFT tried the lowest other forms that it found, and those from the wall's other places, if any. PET-MAD also relaxed up to 22 starts each time with one nearby oxygen moved by about 1 Å. DFT tried up to three low forms from those, and any like forms from the other places, short of a hop, which lowered none of the structures. Switching carries one part of the defect along, and a wall that leaves it behind wasn't calculated. A wall's stated distance leaves out any slide or lean of under a fifth of a step. At its lowest place, the host's moves and any empty site count from a clean cell whose wall lies only about there, which can shift them by 0.1 Å or more. A climbing elastic band joins each place to the next. It began on the clean wall's path, and on another too where PET-MAD found a lower one from other orders of the moving rows. Those bands passed a lower form, which was relaxed as a further place, without shaken copies. Its band was split there, and the parts were relaxed again. The values in r²SCAN, PBEsol, LDA and HSE06 are single points on the main method's structures, stretched to each one's own lattice, which tend to agree better than separate relaxations would. Our DFT code's energies are on a shifted 2×2×1 k-mesh, at a cutoff of 540 eV (510 in HSE06). Its search for lower electronic states was on for each of those points, which were closed shells, without spin.", "numerical_checks": "For 55 cases in AlN, GaN and ZnO, a cell of 1.5 or 2 times the area, with longer columns, changed 54 bindings by 0.012 eV on average (7% of their mean size, and 0.15 eV at most, though some under 0.04 eV rose by half or more), and one by 0.22 eV, or 46% (GaN's N vacancy with a charge of +3, which took another form in the wider cell). But the barrier through the defect, less the clean wall's, fell in 46 of the 47 that have one, on average by about 100% of its mean size, and in nine enough to change its sign. For three defects in PbTiO₃, at 2.25 times the area, those two changes were 27% and 87%. For six at HfO₂'s Pbca wall, at twice the area, they were 7% and 104%, and for a charged vacancy the second changed sign. At another of HfO₂'s (010) walls three bindings fell by 8 to 38%, most for a charged vacancy that had held the wall partway through a step. So barriers, and such bindings, hold only for the cell that is named. Other walls of fluorites, and the niobates, hadn't been compared so. In 16 cases VASP's bindings on the same structures differed by 4% on average. Three times as many shaken copies changed none of 15 defects in AlN, HfO₂ and PbTiO₃ by over 1 meV, but shakes can miss a lower form altogether. Only fluorites can have had such starts, and the method says if they did. ", "lab_check": "No measured wall energy, barrier or binding energy was found for HfO₂ or ZrO₂, so these values are unchecked. Of the first twelve 180° walls calculated in Hf₀.₅Zr₀.₅O₂, the main method's lowest is the one that is locally Pbca, which is the one that has been imaged (PMC8814215). That is a weak test, since earlier calculations agree. A preprint's line scans find more La at two of HfO₂'s walls than in the domains (arXiv:2603.15041), and our mark, set beforehand, was that La paired with a vacancy binds by over 0.05 eV at more than half of the walls. It does so at four of the six that were calculated, one of them by only 0.07 eV, and the other two give no binding, since the vacancy hops. That too is weak, as it tests only a sign, and our rule for telling a hop was settled after those runs.", "doubts": ["Some of these results are doubtful; see the notes after them."], "frame": "The wall lies in the xy plane, with the domain A above it and B below, and a step moves it upwards, so that B grows. From the non-polar parent, A's cations are shifted against its anions towards +x, and B's towards −x, and at a 90° wall both towards +z as well. A row is a line of atoms along x.", "energy_deep_in_B_less_that_deep_in_A_eV": {"r²SCAN+rVV10": 0.001, "r²SCAN": -0.001, "PBEsol": -0.001, "LDA": 0.0, "HSE06": -0.002}, "clean_wall's_barrier_eV": {"r²SCAN+rVV10": 0.656, "r²SCAN": 0.688, "PBEsol": 0.65, "LDA": 0.69, "HSE06": 0.768}, "as_the_wall_passes": {"states": ["defect deep in A", "wall 8.2 Å below the pair's middle", "top of band 1", "wall 3.2 Å below the pair's middle", "top of band 2", "wall 1.9 Å above the pair's middle, after a hop", "top of band 3", "wall 1.9 Å above the pair's middle", "top of band 4", "wall 6.9 Å above the pair's middle", "defect deep in B"], "energies_eV": {"r²SCAN+rVV10": [0.0, 0.022, 0.854, 0.042, 0.528, -0.152, 0.384, 0.027, 0.768, 0.013, 0.001], "r²SCAN": [0.0, 0.026, 0.898, 0.026, 0.554, -0.184, 0.372, 0.017, 0.796, 0.015, -0.001], "PBEsol": [0.0, 0.023, 0.842, 0.056, 0.551, -0.19, 0.361, 0.022, 0.752, 0.013, -0.001], "LDA": [0.0, 0.021, 0.873, 0.09, 0.591, -0.205, 0.389, 0.031, 0.794, 0.013, 0.0], "HSE06": [0.0, 0.03, 0.992, 0.019, 0.615, -0.266, 0.369, 0.008, 0.873, 0.017, -0.002]}}, "in_r²SCAN+rVV10": {"clean_wall_energy_mJ_per_m2": -23, "single_domain": {"lattice_Å": {"a": 5.271, "b": 5.06, "c": 5.083}, "change_of_polarisation_as_the_wall_passes_by_Berry_phases_µC_per_cm2": 132.8}, "deep_in_A": {"La in place of Zr": {"distances_to_the_nearest_counter_ions_Å": [2.27, 2.38, 2.39, 2.39, 2.41, 2.44, 2.79, 3.26], "Bader_charge": 2.12}, "a vacancy of O": {"distances_of_the_nearest_counter_ions_from_the_empty_site_Å": [1.87, 2.33, 2.36, 3.29]}, "from_the_first_part_to_the_second_Å": [0.73, -0.73, -1.56], "furthest_move_of_a_host_atom": "O, by 0.35 Å"}, "deep_in_B": {"La in place of Zr": {"distances_to_the_nearest_counter_ions_Å": [2.27, 2.38, 2.39, 2.39, 2.41, 2.44, 2.8, 3.26], "Bader_charge": 2.12}, "a vacancy of O": {"distances_of_the_nearest_counter_ions_from_the_empty_site_Å": [1.87, 2.33, 2.35, 3.3]}, "from_the_first_part_to_the_second_Å": [-0.73, -0.72, -1.57], "furthest_move_of_a_host_atom": "O, by 0.35 Å"}, "at_the_lowest_of_the_wall's_places": {"note": "The defect has left its named site here."}}, "from_the_last_filled_level_to_the_first_empty_one_on_the_k-mesh_deep_in_A_deep_in_B_and_at_the_lowest_place_eV": {"about": "The charged sheet bends the bands across this cell, which can narrow these by 1 eV or more, and in a squat cell its images can widen them. So they're neither the crystal's gap nor a lone defect's level.", "r²SCAN+rVV10": [3.48, 3.49, 3.93], "HSE06": [4.5, 4.51, 5.01], "with_the_walls_and_no_defect": {"r²SCAN+rVV10": 4.53, "HSE06": 5.66}}, "structure_in_r²SCAN+rVV10": {"about": "The atoms within 3.9 Å of the first-named part of the defect at the lowest of the wall's places, in Å from it. It has hopped there, and a vacancy's centre is still its old site.", "atoms": ["La 0.000 0.000 0.000", "O -1.359 -1.389 1.297", "O 1.313 1.289 1.536", "O 1.242 -1.601 1.295", "O -1.390 1.290 1.518", "O -1.183 1.739 -1.235", "O 1.678 1.318 -1.260", "O -1.616 -1.312 -1.427", "O 1.455 -1.613 -1.386", "Zr -2.686 2.338 0.209", "Zr 2.471 -0.292 2.562", "Zr -0.118 -2.479 -2.573", "Zr 2.660 2.430 0.224", "Zr 2.528 -0.120 -2.582", "O -3.457 0.656 -0.917", "Zr -2.539 0.061 -2.607", "Zr -0.052 2.686 2.480", "Zr -2.612 -0.245 2.556", "Zr -0.079 -2.586 2.604", "O 0.617 -0.782 3.533", "O -0.704 -3.511 -0.859", "Zr -2.423 -2.842 0.224", "Zr 2.397 -2.934 0.209", "Zr -0.146 2.706 -2.683"]}, "notes_on_the_results": {"doubts": ["In 1 of the 11 states, which are marked below, an atom has entered the vacancy's cage of counter-ions or gone over halfway to its site, or lies over 1.8 Å off the clean wall's path. Their energies include that hop, so no binding, barrier or difference between the domains is given that would rest on them."]}, "run_times": ["r²SCAN+rVV10 relaxation of the unit cell in our DFT code, with starts or steps proposed by the learned potential PET-MAD, and its Berry phases (12 atoms): 42 s on 8 vCPUs (AMD EPYC).", "r²SCAN+rVV10 relaxations and elastic bands of a clean wall in our DFT code, with starts or steps proposed by the learned potential PET-MAD and a rough term for long-range fields (84 atoms): 971 s on 16 vCPUs (AMD EPYC).", "r²SCAN+rVV10 single points in our DFT code, with a search for lower electronic states, 3 runs (84 to 168 atoms): 196 to 1,906 s each on 16 vCPUs (AMD EPYC, Intel Xeon).", "r²SCAN+rVV10 relaxations and elastic bands of the clean wall in the defect's cell, in our DFT code, with starts or steps proposed by the learned potential PET-MAD (168 atoms): 1,750 s on 16 vCPUs (AMD EPYC).", "r²SCAN+rVV10 relaxations of the defect with the wall at one place, in our DFT code, with starts or steps proposed by the learned potential PET-MAD, 7 runs (167 atoms): 131 to 525 s each on 16 vCPUs (AMD EPYC, Intel Xeon).", "r²SCAN+rVV10 relaxations in our DFT code, where the defect's forms at the wall's places differed, from each other's, 2 runs (167 atoms): 13 to 787 s each on 16 vCPUs (Intel Xeon).", "a search by the learned potential PET-MAD for forms of the defect with one anion moved far, and r²SCAN+rVV10 relaxations in our DFT code of any low ones, 6 runs: 221 to 292 s each on 16 vCPUs (AMD EPYC, AMD EPYC 9755, Intel Xeon).", "r²SCAN+rVV10 elastic bands of one step of the wall, in our DFT code, with starts or steps proposed by the learned potential PET-MAD, 3 runs (167 atoms): 1,063 to 2,874 s each on 16 vCPUs (AMD EPYC, AMD EPYC 9755, Intel Xeon).", "r²SCAN+rVV10 elastic band in our DFT code, repeated with more images, with starts or steps proposed by the learned potential PET-MAD, 2 runs (167 atoms): 1,021 to 1,505 s each on 16 vCPUs (AMD EPYC 9755, Intel Xeon).", "r²SCAN relaxation of the unit cell in our DFT code, with starts or steps proposed by the learned potential PET-MAD, and its Berry phases (12 atoms): 49 s on 8 vCPUs (AMD EPYC).", "r²SCAN single points in our DFT code, with a search for lower electronic states, 2 runs (167 to 168 atoms): 416 to 1,124 s each on 16 vCPUs (AMD EPYC).", "PBEsol relaxation of the unit cell in our DFT code, with starts or steps proposed by the learned potential PET-MAD, and its Berry phases (12 atoms): 51 s on 8 vCPUs (AMD EPYC).", "PBEsol single points in our DFT code, with a search for lower electronic states, 2 runs (167 to 168 atoms): 216 to 978 s each on 16 vCPUs (Intel Xeon).", "LDA relaxation of the unit cell in our DFT code, with starts or steps proposed by the learned potential PET-MAD, and its Berry phases (12 atoms): 42 s on 8 vCPUs (AMD EPYC).", "LDA single points in our DFT code, with a search for lower electronic states, 2 runs (167 to 168 atoms): 222 to 612 s each on 16 vCPUs (AMD EPYC, Intel Xeon).", "HSE06 relaxation of the unit cell in our DFT code, with starts or steps proposed by the learned potential PET-MAD (12 atoms): 51 s on 8 vCPUs (AMD EPYC).", "HSE06 single points in our DFT code, with a search for lower electronic states, 2 runs (167 to 168 atoms): 2,705 to 8,485 s each on 16 vCPUs (AMD EPYC, Intel Xeon)."]}